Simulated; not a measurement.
{"formula": "Cu2HgGeTeS3", "space_group": "Cm", "property": "surface energy and band edges", "of": {"face": "(1 1 0)", "terminations": ["Hg, with Te at 0.69 Å beneath it as cut", "S, with Cu at 0.79 Å and S at 1.32 Å beneath it as cut"]}, "method": {"name": "r²SCAN on a slab", "program": "dft"}, "notes": ["The cut breaks 5.8 Hg–S (2.57 to 2.64 Å), 2.9 Cu–S (2.32 Å) and 2.9 Cu–Te (2.58 Å) bonds per nm², for the two new faces together.", "The slab's two sides differ, so its energy and stress are their means, and any pair of numbers is in the order of the terminations.", "The slab is bare and stoichiometric. A learned potential (PET-OMat) chose its cut.", "The values leave out spin–orbit coupling.", "The remaining notes are on the crystal's structure and ground state.", "r²SCAN puts Cu's and Ag's filled d levels too high, so such a compound's gap is typically 0.6 to 1.1 eV too narrow, and can close."], "caution": "Some of these results are doubtful; see the notes after them.", "structure": {"cell": {"a": 8.054, "b": 8.013, "c": 6.686, "beta": 125.65}, "sites": [["Cu", "4b", 0, 0.223, 0], ["Hg", "2a", 0.4894, 0, 0.4715], ["Ge", "2a", 0.9614, 0, 0.4617], ["Te", "2a", 0.3535, 0, 0.764], ["S", "2a", 0.8818, 0, 0.7364], ["S", "4b", 0.3461, 0.2755, 0.2049]], "relaxed_in": "r²SCAN", "starting_structure": "a calculated one from the Open Quantum Materials Database", "slab": {"atoms": 32, "thickness_A": 20.3, "surface_cell": {"a": 5.68, "b": 6.69, "gamma": 114.4}}}, "values": {"mean_surface_energy_J_per_m2": null, "ionisation_energy_eV": null, "electron_affinity_eV": null}, "ground_state": {"method": "r²SCAN", "program": "dft", "energy_above_hull_meV_per_atom": 73, "magnetic_order": "none"}, "notes_on_the_results": {"notes": ["As cut, the slab seems to have an electric field inside, from a polar cut or from charge that passes between its sides, and it wasn't relaxed. Another termination of this face needn't have one. Such a field tilts a slab's levels, and makes its energy depend on its thickness. So its figures are unreliable, and none is given as a value."], "on_the_method": {"known_error": "None applies, since it gives no value."}}, "run_times": {"this_property": ["The learned potential PET-OMat, first guess at the structure, which DFT may not use (8 atoms): 9 s on 4 vCPUs (AMD EPYC).", "The learned potential PET-OMat, screening and relaxations of candidate slabs, 4 runs (at most 128 atoms): from 58 s (1 face) to 4.6 min (13 faces) on 16 vCPUs, summing to 7.7 min.", "r²SCAN single point, 28 runs: from 19 s (16 atoms, 105 k-points) to 5.2 min (80 atoms, 48 k-points, cell with vacuum) on 16 vCPUs (AMD EPYC), summing to 36 min.", "r²SCAN single point, 4 runs (8 atoms): from 22 s (225 k-points) to 33 s (175 k-points) on 4 vCPUs (AMD EPYC), summing to 1.8 min.", "r²SCAN relaxation in a fixed cell, 4 runs (12 k-points, cell with vacuum): from 77 s (48 atoms, 6 steps) to 4.2 min (80 atoms, 7 steps) on 16 vCPUs (AMD EPYC), summing to 8.9 min.", "r²SCAN single point with band energies, 2 runs (15 k-points, bands at 17 k-points, cell with vacuum): 2.3 min (64 atoms) and 4.2 min (80 atoms) on 16 vCPUs (AMD EPYC).", "r²SCAN single point with band energies, 2 runs (8 atoms, bands at 1 k-point): 12 s (80 k-points) and 12 s (5×5×5 k-mesh) on 4 vCPUs (AMD EPYC).", "HSE06 single point with band energies, 2 runs (8 atoms, 80 k-points): 27 s (bands at 2 k-points) and 53 s (bands at 5 k-points) on 16 vCPUs (AMD EPYC).", "HSE06 single point (8 atoms, 80 k-points): 52 s on 16 vCPUs (AMD EPYC).", "HSE06 single point, 2 runs (48 atoms, 6 k-points, cell with vacuum): 2.9 to 3.0 min each on 16 vCPUs (AMD EPYC).", "Together these used 18 vCPU-hours.", "These runs were for 7 cuts of its faces together."]}}